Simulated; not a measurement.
{"formula": "Sc5SbTe4", "space_group": "Immm", "property": "Mössbauer parameters", "of": {"nucleus": "121Sb"}, "method": {"name": "r²SCAN+rVV10", "program": "dft", "known_error": "In our tests its isomer shifts missed 16 measured ones by 0.5 mm/s on average, and its quadrupole couplings missed 83 measured ones of various elements, three of them Sb's, by 10% in the median."}, "notes": ["The parameters are for atoms at rest. Velocities are for the γ ray of 37.13 keV. The coupling is eQVzz, for the ground level's tabulated quadrupole moment Q of −543 mb (Stone, IAEA, INDC(NDS)-0833, 2021).", "The isomer shift is against InSb, from the density at the nucleus by a straight line that is fitted to the measured shifts of 16 sites. In our tests that line put InSb itself at +0.47 mm/s, and not at zero. How well it ranks similar crystals hasn't been tested.", "Spin–orbit coupling is left out, which can move the gradients at and beside Sb and Te. In our tests it moved some heavy elements' by next to nothing, and Bi's in Bi₂Se₃ by over half."], "values": {"sites": {"Sb": {"isomer_shift_mm_per_s": 1.66, "quadrupole_coupling_mm_per_s": -1.13, "Vzz_1e21_V_per_m2": 2.57, "asymmetry": 0.33, "Vzz_axis": "along b (towards a neighbouring Sc)"}}}, "structure": {"cell": {"a": 4.138, "b": 5.853, "c": 20.777}, "sites": [["Sc", "2a", 0, 0, 0], ["Sc", "4i", 0, 0, 0.2014], ["Sc", "4i", 0, 0, 0.4038], ["Sb", "2d", 0.5, 0, 0.5], ["Te", "4j", 0.5, 0, 0.1009], ["Te", "4j", 0.5, 0, 0.3013]], "relaxed_in": "r²SCAN+rVV10", "starting_structure": "a calculated one from the Alexandria database"}, "ground_state": {"method": "r²SCAN+rVV10", "program": "dft", "energy_above_hull_meV_per_atom": 57, "magnetic_order": "none"}, "notes_on_the_results": {"notes": ["By Löwdin's projections, Sb's valence shell holds 1.59 s and 4.14 p electrons, of which the p orbital along the axis of Vzz holds 1.38 electrons, and the two across it 1.38 each on average. These counts move charge from anions to cations, so they compare only between sites with like neighbours, and to about 0.03 electron. In our tests an imbalance of under 0.2 electron followed the gradient poorly. In a few test crystals an s electron was worth about −19 mm/s of shift, and a p electron +1."]}, "run_times": {"this_property": ["r²SCAN+rVV10 single point with electric field gradients, 2 runs (10 atoms): 18 s (675 k-points) and 29 s (1,620 k-points) on 16 vCPUs (AMD EPYC).", "r²SCAN+rVV10 single point (10 atoms, 336 k-points): 18 s on 16 vCPUs (AMD EPYC).", "Together these used 17 vCPU-minutes."]}}